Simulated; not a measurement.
{"formula": "Y2Rh12As7", "space_group": "P-3", "property": "Bader charges", "method": {"name": "r²SCAN, with Bader's analysis of the density", "program": "our DFT code", "known_error": "In our tests on over 100 crystals, our DFT code's and VASP's mean charges of an element differed by 0.01 e in the median, and by about 0.3 e at most, in perchlorates, where our DFT code's match a calculation with all the electrons."}, "notes": ["Sites are numbered by element in the order of the structure's list, and are given only where an element's atoms differ by 0.05 e or more.", "A Bader charge is not an oxidation state: in a salt it's usually smaller, and in an alloy it also counts how the atoms share the space.", "Our own script averages the atoms' charges, and gives any maximum of the density on a bond between two like atoms of a non-metal or metalloid to those atoms.", "Electrons between the atoms, as in an electride, count as an atom's unless the density has a maximum there."], "structure": {"cell": {"a": 9.883, "c": 3.905}, "sites": [["Y", "2d", "1/3", "2/3", 0.2526], ["Rh", "6g", 0.066, 0.4478, 0.7507], ["Rh", "6g", 0.114, 0.2638, 0.254], ["As", "1a", 0, 0, 0], ["As", "6g", 0.1183, 0.7128, 0.7492]], "relaxed_in": "r²SCAN", "starting_structure": "a calculated one from the Alexandria database"}, "values": {"mean_charges_e": {"Y": 1.81, "Rh": -0.27, "As": -0.06}, "charges_of_unlike_sites_e": {"Rh1": -0.39, "Rh2": -0.14, "As1": 0.13, "As2": -0.09}, "mean_basin_volumes_Å3": {"Y": 14.6, "Rh": 16.4, "As": 14.9}}, "ground_state": {"method": "r²SCAN", "program": "our DFT code", "energy_above_hull_meV_per_atom": 4, "magnetic_order": "none"}, "run_times": {"this_property": ["Our DFT code, r²SCAN single point with Bader charges (21 atoms, 325 k-points): 38 s on 16 vCPUs (Intel Xeon)."]}}